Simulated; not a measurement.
{"formula": "Zr2Pt2AlBi", "space_group": "I-42d", "property": "band gap under pressure", "method": {"name": "r²SCAN, from cells of slightly less and more volume with the shape and atoms relaxed, at 0 K", "program": "dft", "known_error": "In our tests of r²SCAN on nine mostly stiff crystals without moments, the gap's dE/d ln V was on average 1.0 eV from the measured one and its dE/dP 7 meV per GPa, though a soft crystal's error per GPa can be many times that."}, "notes": ["The slopes leave out spin–orbit coupling, which can change them.", "The remaining notes are on the crystal's structure and ground state.", "In an intermetallic compound, boride, carbide or silicide of a transition metal, the gap in r²SCAN can be too wide as well as too narrow.", "With spin–orbit coupling a gap in r²SCAN is usually too narrow, so it needn't be nearer the real one than the gap without."], "values": {"gap_slope_with_pressure_meV_per_GPa": 12.6, "gap_slope_with_log_volume_eV": -1.7, "least_direct_gap_slope_with_log_volume_eV": -1.7, "hydrostatic_bulk_modulus_GPa": 135}, "structure": {"cell": {"a": 6.366, "c": 12.704}, "sites": [["Zr", "8c", 0, 0, 0.2454], ["Pt", "8d", 0.2289, 0.25, 0.125], ["Al", "4a", 0, 0, 0], ["Bi", "4b", 0, 0, 0.5]], "relaxed_in": "r²SCAN", "starting_structure": "a calculated one from the Open Quantum Materials Database"}, "ground_state": {"method": "r²SCAN", "program": "dft", "energy_above_hull_meV_per_atom": 0, "band_gap_eV": 1.1, "band_gap_with_spin_orbit_eV": 0.97, "magnetic_order": "none"}, "notes_on_the_results": {"notes": ["With 2% less and more volume (steps of 0.02 in ln V), and the shape and atoms relaxed, the pressure changes by +2.82 and −2.57 GPa, which is a bulk modulus of 135 GPa. Each 1% of volume changes a by 0.33% and c by 0.34%.", "The r²SCAN gap changes by +33 meV when squeezed and by −35 meV when stretched, so dE/d ln V is −1.70 eV and dE/dP is 12.6 meV per GPa.", "The gap stays direct, so the least direct gap has nearly the same slope."]}, "run_times": {"this_property": ["r²SCAN relaxation in a fixed cell, 5 runs (12 atoms, 147 k-points): from 9 s (1 step) to 21 s (4 steps) on 16 vCPUs (AMD EPYC), summing to 79 s.", "r²SCAN single point with band energies, 3 runs (12 atoms, bands at 31 k-points): from 25 s (32 k-points) to 33 s (36 k-points) on 4 vCPUs (AMD EPYC), summing to 90 s.", "Together these used 27 vCPU-minutes."]}}